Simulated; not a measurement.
{"formula": "CsPrS2", "space_group": "R-3m", "property": "phonon spectrum", "method": {"name": "harmonic phonons by finite displacements in r²SCAN+rVV10", "program": "Our DFT code for the forces and phonopy 4.13 for the interpolation, with our own scripts for the force constants and sums", "known_error": "In our tests of r²SCAN on insulators without moments, the highest optical frequency at Γ, without any longitudinal shift, was typically 1.3% from the measured one (91 crystals) and the entropy at 298 K 1.2% (62), with nine in ten within about 6 and 4%, but one soft polar mode was 30% too low."}, "notes": ["The force constants are from frozen waves at 8 distinct wavevectors, on a superlattice that is at least 16 Å across.", "The LO–TO splitting is from Born charges and ε∞ found by perturbation theory in our DFT code with r²SCAN.", "The optical frequencies at Γ are without the shift of the longitudinal modes.", "The sums over the modes are given whether or not the crystal survives to each temperature, and leave out anharmonicity and thermal expansion.", "The sums also lack the part of the 4f electrons that are held in the core.", "An instability between the calculated wavevectors could be missed, as could a weak one to a uniform strain.", "The Debye temperature is that of a Debye spectrum with the same mean frequency, and can lie far from the usual one, which rests on the sound waves.", "The dispersion's lines are in the reciprocal axes of the conventional cell, and run from Γ up to the wave that doubles the primitive cell. A point with * is interpolated, which is least sure for the lowest branches, and can make a real mode imaginary. At ζ = 0 the longitudinal modes have their shift for that direction.", "Wavevectors q are in the reciprocal axes of the conventional cell.", "Our tests of these vibrations against measurement had no crystal with a partly filled 4f shell in the core.", "The remaining notes are on the crystal's structure and ground state.", "Pr is calculated as trivalent, with its 4f electrons held in the core, so their moment and levels are left out. Its PAW file is pslibrary's, regenerated with an added f projector that was set by agreement with VASP.", "The gap in r²SCAN+rVV10 is usually too narrow, but the 4f levels that are left out, above all Pr's and Tb's, can really lie inside a wide gap, and make the real one narrower still."], "values": {"has_imaginary_modes": false, "highest_frequency_cm-1": 280, "optical_frequencies_at_gamma_cm-1": [59, 59, 104, 163, 163, 204, 204, 223, 260], "highest_longitudinal_frequency_at_gamma_cm-1": 280, "frequencies_at_zone_boundary_cm-1": {"q = (0, 0, 3/2)": [40, 40, 46, 46, 75, 87, 165, 165, 203, 203, 264, 278], "q = (0, 1/2, 1)": [49, 56, 68, 82, 86, 144, 180, 198, 199, 207, 216, 262], "q = (1/2, 0, 1/2)": [51, 68, 70, 81, 82, 142, 181, 197, 202, 209, 220, 259]}, "dispersion_cm-1": {"(ζ, 0, 0)": {"ζ = 0": [0, 0, 0, 59, 59, 104, 163, 204, 204, 223, 260, 279], "ζ = 3/8*": [50, 63, 67, 77, 87, 132, 178, 196, 199, 215, 224, 264], "ζ = 3/4": [40, 41, 65, 69, 90, 109, 174, 193, 200, 218, 238, 264], "ζ = 9/8*": [38, 45, 51, 60, 68, 95, 168, 199, 201, 201, 258, 270], "ζ = 3/2": [49, 56, 68, 82, 86, 144, 180, 198, 199, 207, 216, 262]}, "(ζ, ζ, 0)": {"ζ = 0": [0, 0, 0, 59, 59, 104, 163, 204, 204, 223, 260, 279], "ζ = 1/6*": [43, 57, 62, 77, 95, 111, 182, 193, 201, 218, 232, 267], "ζ = 1/4": [53, 63, 67, 82, 104, 134, 189, 193, 205, 214, 216, 257], "ζ = 1/3*": [60, 61, 69, 79, 128, 128, 191, 196, 199, 215, 218, 253], "ζ = 1/2": [49, 56, 68, 82, 86, 144, 180, 198, 199, 207, 216, 262]}, "(0, 0, ζ)": {"ζ = 0": [0, 0, 0, 59, 59, 120, 163, 163, 204, 204, 260, 280], "ζ = 3/8*": [12, 12, 22, 58, 58, 117, 163, 163, 204, 204, 260, 280], "ζ = 3/4*": [24, 24, 42, 55, 55, 109, 164, 164, 204, 204, 262, 279], "ζ = 9/8*": [34, 34, 50, 50, 62, 98, 164, 164, 203, 203, 263, 278], "ζ = 3/2": [40, 40, 46, 46, 75, 87, 165, 165, 203, 203, 264, 278]}}, "density_of_states": {"bin_width_cm-1": 20, "percent_of_modes": [0, 2, 14, 14, 11, 3, 4, 1, 3, 16, 17, 3, 5, 6]}, "mean_frequency_cm-1": 145, "mean_frequency_by_element_cm-1": {"Cs": 62, "Pr": 110, "S": 203}, "debye_temperature_of_the_mean_frequency_K": 278, "widest_gap_cm-1": 19, "branch_groups": [{"branches": 6, "range_cm-1": [0, 144], "kinetic_energy_percent": {"Cs": 50, "Pr": 42}}, {"branches": 6, "range_cm-1": [163, 280], "kinetic_energy_percent": {"S": 91}}], "zero_point_energy_meV_per_atom": 26.9, "vibrational_free_energy_meV_per_atom": {"50 K": 26, "100 K": 20, "200 K": -3, "298 K": -38, "600 K": -188, "1000 K": -447}, "vibrational_entropy_J_per_K_mol_atoms": {"50 K": 6.1, "100 K": 15.4, "200 K": 29.4, "298 K": 38.6, "600 K": 55.6, "1000 K": 68.2}, "isochoric_heat_capacity_J_per_K_mol_atoms": {"50 K": 9.6, "100 K": 17.2, "200 K": 22.4, "298 K": 23.7, "600 K": 24.6, "1000 K": 24.8}, "isochoric_specific_heat_at_298_K_J_per_g_K": 0.281, "mean_on_site_force_constant_N_per_m": {"Cs": 34, "Pr": 123, "S": 82}, "rms_displacement_along_one_axis_at_298_K_Å": {"Cs": 0.132, "Pr": 0.091, "S": 0.099}, "rms_displacement_along_one_axis_at_0_K_Å": {"Cs": 0.047, "Pr": 0.037, "S": 0.054}, "rms_displacement_by_axis_at_298_K_Å": {"Cs": {"c": 0.115, "perpendicular to c": 0.14}, "Pr": {"c": 0.1, "perpendicular to c": 0.086}, "S": {"c": 0.1, "perpendicular to c": 0.099}}}, "structure": {"cell": {"a": 4.242, "c": 24.194}, "sites": [["Cs", "3a", 0, 0, 0], ["Pr", "3b", 0, 0, 0.5], ["S", "6c", 0, 0, 0.23]], "relaxed_in": "r²SCAN+rVV10", "starting_structure": "a calculated one from the Materials Project"}, "ground_state": {"method": "r²SCAN+rVV10", "program": "our DFT code", "energy_above_hull_meV_per_atom": 0, "magnetic_order_without_4f_moments": "none"}, "notes_on_the_results": {"notes": ["The zone's boundary is listed only where a wave doubles the cell. The softest mode there has 76% of its kinetic energy on Pr and 24% on S, and moves the atoms mostly perpendicular to c. Pr moves furthest."]}, "run_times": {"this_property": ["Our DFT code, r²SCAN+rVV10 single point, 7 runs (4 atoms, 256 k-points): 6 to 20 s each on 4 vCPUs (AMD EPYC), summing to 1.8 min.", "Our DFT code, r²SCAN+rVV10 single point, 27 runs: from 8 s (8 atoms, 128 k-points) to 24 s (16 atoms, 64 k-points) on 16 vCPUs (AMD EPYC), summing to 6.2 min.", "Our DFT code, r²SCAN DFPT permittivity and Born charges with their ground state (4 atoms, 196 k-points, 256-point k-mesh for the field's response in a reduced basis, 672-point k-mesh for the sum of the electric susceptibility): 2.2 min on 4 vCPUs (AMD EPYC).", "phonopy, phonon spectrum and thermal properties from given force constants (4 atoms): 1 s on 4 vCPUs (AMD EPYC).", "phonopy, phonon density of states from given force constants (4 atoms): 2 s on 4 vCPUs (AMD EPYC).", "phonopy, phonon dispersion from given force constants (4 atoms): 2 s on 4 vCPUs (AMD EPYC).", "Together these used 1.9 vCPU-hours."]}}